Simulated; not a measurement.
{"formula": "LiZnSb", "space_group": "P6_3mc", "property": "large polarons", "method": {"name": "r²SCAN, by Fröhlich's model and Feynman's solution of it, from the band masses, the Born charges and the vibrations at Γ", "program": "dft", "known_error": "In our tests on six simple semiconductors and halides, the electrons' coupling lay within 20% of the value that follows from measurements in five (listed by Devreese, arXiv:cond-mat/0004497) and was half of it in CuCl (whose measured phonon we took from memory), and holes, edges of d or f bands and compounds of Pb, Bi or Po weren't tested."}, "notes": ["Spin–orbit coupling is left out. Where an edge is made of the levels of Sb, other than s levels, it can change that carrier's mass severalfold, and the other values change with the mass.", "Masses are in electron masses, at the polar phonons' energy from each band edge, and α is the Fröhlich coupling. The model leaves out short-range forces, which can trap a carrier whatever its α.", "Here k is in the reciprocal vectors of the cell that is given.", "The remaining notes are on the crystal's structure and ground state.", "With spin–orbit coupling a gap in r²SCAN is usually too narrow, so it needn't be nearer the real one than the gap without."], "caution": "Some of these results are doubtful; see the notes after them.", "structure": {"cell": {"a": 4.42, "c": 7.171}, "sites": [["Li", "2a", 0, 0, 0], ["Zn", "2b", "1/3", "2/3", 0.167], ["Sb", "2b", "1/3", "2/3", 0.7844]], "relaxed_in": "r²SCAN", "starting_structure": "a calculated one from the Materials Project"}, "values": {"electron_frohlich_coupling": null, "electron_polaron_binding_meV": null, "electron_polaron_mass_m_e": null, "hole_frohlich_coupling": 0.367, "hole_polaron_binding_meV": 11, "hole_polaron_mass_m_e": 0.23, "mean_longitudinal_polar_phonon_meV": 29}, "ground_state": {"method": "r²SCAN", "program": "dft", "energy_above_hull_meV_per_atom": 0, "magnetic_order": "none"}, "notes_on_the_results": {"notes": ["ε∞ is 14.43 and ε₀ is 26.1, and 1/ε∞ − 1/ε₀, as a mean over directions, is 0.0309. The longitudinal polar modes that screen most lie between 24 and 33 meV.", "Electrons, at Γ: the conductivity mass is 0.14, and α uses ⟨√m⟩² = 0.17. Summed over the polar modes, α is 0.28, and with a mean phonon of 28 meV the length √(ħ/2mω) is 27.9 Å. The polaron is bound by 8.1 meV, and its mass is 0.15. With the band's anisotropy, the coupling is taken to add to the polaron's mass as α = 0.35 would in a round band. By direction and band, the masses run from about 0.099 to 0.85 or more, so one mass stands for them only roughly. None of these numbers for the electrons counts as a value, since in r²SCAN another valley at M, or a flat stretch of the band, lies within 0.05 eV of their edge, and the model leaves that out.", "Holes, at a point near k = (0.02, 0, 0): the conductivity mass is 0.21, and α uses ⟨√m⟩² = 0.31. Summed over the polar modes, α is 0.37, and with a mean phonon of 29 meV the length √(ħ/2mω) is 20.5 Å. The polaron is bound by 10.8 meV, and its mass is 0.23. With the band's anisotropy, the coupling is taken to add to the polaron's mass as α = 0.64 would in a round band. By direction and band, the masses run from about 0.063 to 0.91 or more, so one mass stands for them only roughly.", "With so narrow a calculated gap, ε∞ and a light band's mass can be far off, and the polarons' values with them.", "The remaining notes are on the crystal's structure and ground state.", "Without spin–orbit coupling, a narrow gap in r²SCAN of a compound of Sb, Te, Hg or Tl can be too wide as well as too narrow."]}, "run_times": {"this_property": ["r²SCAN DFPT Γ-point phonons, permittivity and Born charges with their ground state (6 atoms, 245 k-points, 1,764-point k-mesh for the density and further k-points of its own for the field's response): 38 s on 16 vCPUs (AMD EPYC).", "r²SCAN single point with band energies, 6 runs (6 atoms, 245 k-points): from 10 s (bands at 1 k-point) to 31 s (bands at 197 k-points) on 4 vCPUs (Intel Xeon), summing to 98 s.", "Together these used 17 vCPU-minutes."]}}